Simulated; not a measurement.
{"formula": "La4MnCl5", "space_group": "C2/m", "property": "relaxed structure and formation energy", "method": {"name": "r²SCAN+rVV10", "program": "dft"}, "notes": ["A learned potential took the relaxation's first steps, and DFT finished it. No distortion of lower symmetry was looked for, except any that an order of spins or orbitals brings, so the crystal may be unstable against one.", "The hull is built from a list of measured and predicted phases of these elements, in the same method. Most of those were relaxed by a learned potential and then loosely by DFT, which in a few left the potential's cell as it was.", "In our tests the cohesive energies of 22 transition metals missed by 0.4 eV per atom on average, and a compound carries its elements' errors in proportion.", "The states at the Fermi level are averaged over about 0.1 eV.", "A label such as La1 counts that element's sites, in the structure's order.", "Our list of phases has no other structure of this formula, so none was compared.", "Without a U, r²SCAN+rVV10 can turn an insulating oxide or halide with moments into a metal.", "r²SCAN+rVV10 can give a metal moments that are too large, or that the real one lacks, and can choose the wrong order."], "caution": "Some of these results are doubtful; see the notes after them.", "values": {"formation_energy_eV_per_atom": -1.855, "energy_above_hull_meV_per_atom": 87, "cohesive_energy_eV_per_atom": 4.55, "band_gap_eV": 0.0, "states_at_fermi_level_per_eV_per_atom": 0.16, "unenhanced_sommerfeld_coefficient_mJ_per_K2_per_mol_of_atoms": 0.37, "density_g_per_cm3": 5.01, "volume_Å3_per_atom": 26.12, "magnetic_order": "ferromagnetic", "kind_of_order_is_decided_in_this_method": false, "net_moment_μB_per_formula_unit": 1.78, "dimensions_of_bonding": 3, "is_polar": false, "nearest_neighbours_Å": {"La–Mn": 2.45, "La–Cl": 2.9}, "neighbours": {"La1": "1 Mn at 2.45 Å and 5 Cl (2 at 2.90, 2 at 2.95 and 1 at 3.04 Å)", "La2": "6 Cl at 2.94 to 3.27 Å and 2 Mn at 3.25 Å", "Mn": "6 La (2 at 2.45 and 4 at 3.25 Å, the nearest two 180° apart) [octahedron, uneven bonds, angles 78 to 102°]", "Cl1": "4 La at 3.16 Å", "Cl2": "4 La (2 at 2.90, 1 at 2.94 and 1 at 3.04 Å)", "Cl3": "5 La (2 at 2.95, 1 at 3.19 and 2 at 3.27 Å)"}, "lowest_mixture_of_other_formulas": [{"formula": "LaCl", "space_group": "P6_3/mmc", "share_of_atoms": 0.7, "formation_energy_eV_per_atom": -1.954, "structure_is_by_analogy": true}, {"formula": "LaCl3", "space_group": "P6_3/m", "share_of_atoms": 0.2, "formation_energy_eV_per_atom": -2.871, "structure_is_from": "the Materials Project"}, {"formula": "Mn", "share_of_atoms": 0.1}], "energy_above_that_mixture_meV_per_atom": 87}, "structure": {"cell": {"a": 17.292, "b": 4.09, "c": 9.146, "beta": 126.15}, "sites": [["La", "4i", 0.1643, 0, 0.0901], ["La", "4i", 0.4338, 0, 0.669], ["Mn", "2a", 0, 0, 0], ["Cl", "2c", 0, 0, 0.5], ["Cl", "4i", 0.3592, 0, 0.1585], ["Cl", "4i", 0.2361, 0, 0.6233]], "relaxed_in": "r²SCAN+rVV10", "before_relaxation": {"source": "a guess, made by putting other elements into a known structure and scaling its cell", "space_group": "C2/m", "cell": {"a": 18.36, "b": 4.231, "c": 8.922, "beta": 107.8}, "sites": [["La", "4i", 0.1492, 0, 0.0961], ["La", "4i", 0.4985, 0, 0.7646], ["Mn", "2a", 0, 0, 0], ["Cl", "2c", 0, 0, 0.5], ["Cl", "4i", 0.3312, 0, 0.1255], ["Cl", "4i", 0.3321, 0, 0.6688]]}}, "notes_on_the_results": {"notes": ["The crystal's relaxation moved far from the starting structure.", "Through its 5 Cl, La1 shares edges with 5 La, and corners with 7 La (La–Cl–La 82 to 164°). Through its 6 Cl, La2 shares edges with 6 La, and corners with 9 La (La–Cl–La 82 to 180°). That count leaves out Mn.", "The formation energy is relative to double hcp La, antiferromagnetic δ-Mn (lower in r²SCAN+rVV10 than its usual form) and Cl₂ molecules.", "The magnetic order is undecided, since the lowest states are too close to rank with confidence.", "It has no gap, as the valence and conduction bands overlap, by at least 0.55 eV."], "on_the_method": {"known_error": "On compounds with a large volume per atom in our tests, it missed measured formation enthalpies by 0.06 eV per atom and volumes by 1.7% on average. Its competing phases and elements may have used any of our builds. Put on one zero, their energies agreed within 0.13 meV per atom in nine of ten, but about one magnetic run in fifty ended in another state."}}, "run_times": {"relaxation_and_ground_state": ["The learned potential PET-OMat, first guess at the structure, which DFT may not use (10 atoms): 9 s on 4 vCPUs (AMD EPYC).", "r²SCAN+rVV10 single point, 3 runs (10 atoms): from 14 s (120 k-points, light settings) to 34 s (36 k-points, spin-polarised) on 4 vCPUs (Intel Xeon), summing to 68 s.", "r²SCAN+rVV10 single point, 21 runs (spin-polarised): from 9 s (10 atoms, 108 k-points, light settings) to 78 s (20 atoms, 225 k-points) on 16 vCPUs, summing to 9.7 min.", "r²SCAN+rVV10 relaxation, 4 runs: from 18 s (10 atoms, 144 k-points, 7 steps) to 2.5 min (20 atoms, 225 k-points, spin-polarised, 5 steps) on 16 vCPUs (Intel Xeon), summing to 5.0 min.", "r²SCAN+rVV10 single point with band energies, 3 runs (10 atoms, 400 k-points, spin-polarised): from 41 s (bands at 15 k-points) to 1.7 min (bands at 268 k-points) on 16 vCPUs (Intel Xeon), summing to 3.2 min.", "Together these used 4.9 vCPU-hours."]}}